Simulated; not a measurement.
{"formula": "BaSr2Te3", "space_group": "P-3m1", "property": "band gap", "method": {"name": "HSE06, without phonons or spin–orbit coupling, but for the values that name the coupling", "program": "dft", "known_error": "In our tests on 150 semiconductors to which it gave 1 to 4 eV, HSE06 missed the measured gap by 0.3 eV on average, and was up to about 1 eV too narrow in ionic ones."}, "notes": ["The change that spin–orbit coupling makes to the gap is from HSE06 made self-consistent with it.", "In our tests on 16 gaps under 4 eV, HSE06 with the coupling was 0.2 eV narrower than measured on average, and it can be 1 eV narrower in an ionic crystal."], "values": {"band_gap_eV": 2.34, "gap_type": "indirect", "valence_top_at": "Γ", "conduction_bottom_at": "M", "least_direct_gap_eV": 3.01, "least_direct_gap_at": "M", "band_gap_with_spin_orbit_eV": 2.04, "least_direct_gap_with_spin_orbit_eV": 2.74}, "structure": {"cell": {"a": 4.794, "c": 11.76}, "sites": [["Ba", "1a", 0, 0, 0], ["Sr", "2d", "1/3", "2/3", 0.3389], ["Te", "1b", 0, 0, 0.5], ["Te", "2d", "1/3", "2/3", 0.8218]], "relaxed_in": "r²SCAN+rVV10", "starting_structure": "a calculated one from the Open Quantum Materials Database"}, "ground_state": {"method": "r²SCAN+rVV10", "program": "dft", "energy_above_hull_meV_per_atom": 6, "band_gap_eV": 1.96, "band_gap_with_spin_orbit_eV": 1.7, "magnetic_order": "none"}, "run_times": {"this_property": ["HSE06 single point with band energies (6 atoms, 50 k-points, bands at 2 k-points): 14 s on 16 vCPUs (AMD EPYC).", "HSE06 single point (6 atoms, 36 k-points): 8 s on 16 vCPUs (AMD EPYC).", "HSE06+SOC single point (6 atoms, 36 k-points): 47 s on 16 vCPUs (AMD EPYC).", "Together these used 18 vCPU-minutes."]}}